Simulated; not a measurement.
{"formula": "C8H17NO8", "space_group": "P-1", "property": "Bader charges", "method": {"name": "r²SCAN+rVV10, with Bader's analysis of the density", "program": "our DFT code", "known_error": "In our tests on over 100 crystals, our DFT code's and VASP's mean charges of an element differed by 0.01 e in the median, and by about 0.3 e at most, in perchlorates, where our DFT code's match a calculation with all the electrons."}, "notes": ["Sites are numbered by element in the order of the structure's list, and are given only where an element's atoms differ by 0.05 e or more.", "A Bader charge is not an oxidation state: in a salt it's usually smaller, and in an alloy it also counts how the atoms share the space.", "Our own script averages the atoms' charges, and gives any maximum of the density on a bond between two like atoms of a non-metal or metalloid to those atoms.", "The remaining notes are on the crystal's structure and ground state.", "In a crystal of molecules, the gap in r²SCAN+rVV10 was typically 35 to 45% narrower than by G₀W₀ in our tests."], "structure": {"cell": {"a": 7.583, "b": 8.039, "c": 9.995, "alpha": 98.72, "beta": 106.97, "gamma": 105.23}, "sites": [["C", "2i", 0.0705, 0.171, 0.3892], ["C", "2i", 0.087, 0.7856, 0.5579], ["C", "2i", 0.2269, 0.3467, 0.4069], ["C", "2i", 0.2794, 0.8155, 0.2093], ["C", "2i", 0.2865, 0.5623, 0.0388], ["C", "2i", 0.3109, 0.9264, 0.1037], ["C", "2i", 0.3147, 0.6845, 0.9406], ["C", "2i", 0.3954, 0.3121, 0.3678], ["H", "2i", 0.077, 0.8745, 0.8174], ["H", "2i", 0.1099, 0.5368, 0.3725], ["H", "2i", 0.1388, 0.0959, 0.4591], ["H", "2i", 0.1242, 0.7568, 0.1895], ["H", "2i", 0.1329, 0.4883, 0.0122], ["H", "2i", 0.1677, 0.2935, 0.7004], ["H", "2i", 0.1784, 0.1379, 0.772], ["H", "2i", 0.2399, 0.0274, 0.1097], ["H", "2i", 0.2483, 0.6112, 0.8278], ["H", "2i", 0.2835, 0.4181, 0.521], ["H", "2i", 0.3223, 0.5814, 0.2525], ["H", "2i", 0.351, 0.8944, 0.3206], ["H", "2i", 0.3638, 0.4668, 0.0324], ["H", "2i", 0.4065, 0.8017, 0.5852], ["H", "2i", 0.4673, 0.9915, 0.1284], ["H", "2i", 0.4705, 0.7493, 0.9628], ["H", "2i", 0.5142, 0.7149, 0.2238], ["O", "2i", 0.0028, 0.9336, 0.7539], ["O", "2i", 0.026, 0.6852, 0.4325], ["O", "2i", 0.1473, 0.4469, 0.3168], ["O", "2i", 0.2247, 0.8172, 0.9595], ["O", "2i", 0.2563, 0.2581, 0.7753], ["O", "2i", 0.2609, 0.8503, 0.6407], ["O", "2i", 0.4457, 0.367, 0.2732], ["O", "2i", 0.4818, 0.2211, 0.4486], ["N", "2i", 0.3615, 0.6681, 0.1913]], "relaxed_in": "r²SCAN+rVV10", "starting_structure": "a measured one from the Crystallography Open Database"}, "values": {"mean_charges_e": {"C": 0.76, "H": 0.29, "O": -1.23, "N": -1.14}, "charges_of_unlike_sites_e": {"C1": 0.53, "C2": 1.73, "C3": 0.54, "C4": 0.29, "C5": 0.29, "C6": 0.48, "C7": 0.5, "C8": 1.69, "H1": 0.64, "H2": 0.65, "H3": 0.06, "H4": 0.06, "H5": 0.04, "H6": 0.63, "H7": 0.63, "H8": 0.08, "H9": 0.09, "H10": 0.08, "H11": 0.52, "H12": 0.09, "H13": 0.09, "H14": 0.66, "H15": 0.06, "H16": 0.04, "H17": 0.53, "O1": -1.19, "O2": -1.29, "O3": -1.21, "O4": -1.13, "O5": -1.27, "O6": -1.26, "O7": -1.24, "O8": -1.25}, "mean_basin_volumes_Å3": {"C": 6.5, "H": 4.3, "O": 16.4, "N": 10.4}}, "ground_state": {"method": "r²SCAN+rVV10", "program": "our DFT code", "energy_above_hull_meV_per_atom": 160, "magnetic_order": "none"}, "notes_on_the_results": {"notes": ["The basins leave out 2% of the cell, where the density is under 0.001 electrons per bohr³."]}, "run_times": {"this_property": ["Our DFT code, r²SCAN+rVV10 single point with Bader charges (68 atoms, 80 k-points): 60 s on 16 vCPUs (Intel Xeon)."]}}